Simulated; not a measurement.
{"formula": "URh5Zn2", "space_group": "I4/mmm", "property": "orbital make-up of the electronic states", "method": {"name": "r²SCAN, with Löwdin's projections of the states", "program": "our DFT code", "known_error": "In our tests on 61 crystals, our DFT code and VASP agreed within 0.05 eV on a centre and 1 point on a share nine times in ten, but another choice of orbitals often changes a share by 10 to 60% of itself, and typically moves a centre by 0.1 eV, or by 0.3 for an early metal's d and 0.7 for a metal's p."}, "notes": ["Our DFT code projects the states on free atoms' orbitals, made orthogonal by Löwdin's method, and our own script averages over energy, so counts and shares are approximate.", "A shell's centre is the mean energy of the middle 80% of its filled states, over all its element's atoms, and its marks are the means around their 10% and 90% points. Its count includes its share of the bonds, so a formally empty shell has one too.", "In our tests against measurement (in arXiv:1505.05245 and arXiv:2007.11150), r²SCAN put the d states of Zn and Cd 1.6 to 3.2 eV too high.", "Energies are from the Fermi level, and states are counted down to −12 eV, or −17 for U 6d and Zn 3d. A shell may have gaps between its marks, so its centre is a mean and needn't be a level. Weight in a distant band can pull a mark far out, and the centre too.", "In reality the 5f states of U are much changed by spin–orbit coupling and by correlation, which are left out, so their figures are only a rough guide.", "Densities of states are of both spins, and are converged to about 5%, except beside narrow peaks and in dips. Those at the Fermi level are averaged over about 0.1 eV, so beside a steep edge they take in its tail.", "The rest of the states lies in shells that aren't named, such as most elements' outer s, or in no orbital, as between the atoms. Most metals' empty p shells aren't projected on, so their neighbours' counts and shares take in part of that weight.", "The d shell of U is wide enough to take in part of the neighbours' states, so its weight in the filled states and at the Fermi level can be too high.", "The remaining notes are on the crystal's structure and ground state.", "DFT can miss strong correlation in the 5f bands of uranium, so the real states at the Fermi level may be quite different.", "The magnetic orders were compared without spin–orbit coupling, which is strong on Rh, and can change which is lowest."], "caution": "The crystal's structure or ground state is in some doubt; see the notes after the results.", "structure": {"cell": {"a": 4.101, "c": 13.885}, "sites": [["U", "2a", 0, 0, 0], ["Rh", "2b", 0, 0, 0.5], ["Rh", "8g", 0, 0.5, 0.1337], ["Zn", "4e", 0, 0, 0.2506]], "relaxed_in": "r²SCAN", "starting_structure": "a calculated one from the Alexandria database"}, "values": {"filled_shells": {"U 6d": {"electrons_per_atom": 3.2, "centre_eV": -3.52, "lower_mark_eV": -5.4, "upper_mark_eV": -1.2}, "U 5f": {"electrons_per_atom": 2.8, "centre_eV": -1.94, "lower_mark_eV": -4.0, "upper_mark_eV": -0.6}, "Rh 4d": {"electrons_per_atom": 8.3, "centre_eV": -2.76, "lower_mark_eV": -4.9, "upper_mark_eV": -1.0}, "Zn 3d": {"electrons_per_atom": 10.0, "centre_eV": -7.24, "lower_mark_eV": -7.6, "upper_mark_eV": -6.4}}, "states_at_the_fermi_level_per_eV_per_atom": 0.48, "mean_states_per_eV_per_atom_in_ranges_from_the_fermi_level": {"−1.5 to 0 eV": 0.87, "−0.3 to 0 eV": 0.59, "0 to 0.3 eV": 0.48, "0 to 1.5 eV": 1.4}, "shares_at_the_fermi_level_percent": {"Rh 4d": 78, "U 5f": 12, "U 6d": 3, "the rest": 6}, "states_at_the_fermi_level_per_eV_per_atom_of_its_element": {"U 6d": 0.13, "U 5f": 0.45, "Rh 4d": 0.6, "Zn 3d": 0.009}}, "ground_state": {"method": "r²SCAN", "program": "our DFT code", "energy_above_hull_meV_per_atom": 0, "magnetic_order": "ferrimagnetic", "kind_of_order_is_decided_in_this_method": false}, "notes_on_the_results": {"notes": ["Within 1.5 eV of the Fermi level the density of states, per eV and atom and averaged over about 0.1 eV, is highest (2.90) at +0.90 eV. It stays above half of that from +0.68 to +1.23 eV. Within 1.5 eV of the Fermi level it is lowest (0.44) at +0.10 eV.", "The remaining notes are on the crystal's structure and ground state.", "The magnetic order is undecided, since the lowest states are too close to rank with confidence. DFT often gives a metal weak moments that the real one lacks, so this one's may not be real."]}, "run_times": {"this_property": ["Our DFT code, r²SCAN single point with density of states (8 atoms, 9×9×9 k-mesh, 17×17×17 k-mesh for the density of states, spin-polarised): 32 s on 16 vCPUs (AMD EPYC)."]}}